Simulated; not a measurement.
{"property": "capture of carriers at a defect's level", "host": "monoclinic HfO₂", "formula": "HfO2", "space_group": "P2_1/c", "defect": "an interstitial Hf", "symbol": "Hf_i", "level": "(+3/+2)", "series": ["Capture at the levels of Hf_i in monoclinic HfO₂", "Capture at the (+3/+2) level of Hf_i in monoclinic HfO₂, alone and with a neighbouring defect", "Capture at the (+3/+2) level of interstitials in monoclinic HfO₂", "Capture at the (+3/+2) level of interstitial Hf, in several hosts"], "method": "Every value is calculated by DFT, and not measured, in our plane-wave PAW DFT code. Each is under its method's name: the screened hybrid HSE06; DD-r²SCAN, which is r²SCAN with a share of 1/ε∞ = 0.22 of unscreened exact exchange; the middle-range hybrid HISS; or plain r²SCAN, whose gap is too narrow. The cell has 144 sites, on r²SCAN's lattice, with one mean-value k-point and smooth cutoffs centred on 510 eV (HSE06 and HISS) and 540 eV (DD-r²SCAN and r²SCAN). Each charge's start came from a search of many sites, shapes and spins in r²SCAN and HSE06. HSE06 relaxed those starts. To find two states that a downhill path joins, one charge's structure is then given the other charge and relaxed. Each method relaxed both states at those spins, and followed each along the line through the minima, with closed shells kept unpolarised. Lower electronic states were searched for at both minima's structures, and not at the other points. The points take a looser SCF tolerance than the default, which moved a test's energy by under 0.2 meV. Where the carrier leaves its orbital on the defect, the difference of the two curves is extended as a straight line. Levels have Kumagai and Oba's correction (Phys. Rev. B 89, 195205), and count from that method's own band edges. The ions beyond the cell are added, as a second vibration that a point charge displaces, to the relaxation energies, Huang–Rhys factors, light, barriers and cross-sections. Cross-sections follow Alkauskas, Yan and Van de Walle (Phys. Rev. B 90, 075202), on each method's anharmonic curves. All take HSE06's electron–phonon coupling with the bands within 26 meV of the edge, uncorrected for the cell's charge, and a point charge's Sommerfeld factor at HSE06's harmonic mean mass. That analysis is by our own code. There is no spin–orbit coupling, dispersion term, vibrational entropy or narrowing of the gap by vibrations.", "lab_check": {"result": "This kind missed most of the marks that were set before it was compared with measurements. Only its levels passed. The figures are HSE06's, mostly for Si, Ge and GaN, and no gate oxide or silicon nitride was checked.", "levels": "Passed in HSE06 and DD-r²SCAN, and missed in the other two. 55 of 57 were found, and missed by 0.13 eV on average (10% of the gap), and by up to 0.67. DD-r²SCAN's missed by 0.13, HISS's by 0.18 and r²SCAN's by 0.28. Differences within a host missed by 0.14 eV, which is 90% of their mean size, though those over 0.2 eV had the right sign in 93% of pairs. The only three in oxides (Ga₂O₃ and ZnO) were all about 0.4 eV too shallow (34 to 71% of their depth). HSE06's gaps of GaN and AlN are 8% too narrow, and the other hybrids' 5 to 16% too wide. Oxides' gaps may be further off.", "relaxation_energies": "Missed. 20 were too large by 0.17 eV on average (53% of the measured mean), as an offset and not a factor, and the other hybrids' were larger still. In GaN about 0.07 eV of that comes from how the measured ones are defined. Changes within a host were good to 28%, and those over 0.1 eV had the right sign in 96% of pairs. Ten phonon energies were 37% too low, largely as they leave out the ions beyond the cell.", "light": "Missed. All 16 energies were too low, by 0.45 eV on average (17%; DD-r²SCAN's missed by 12% and HISS's by 11%) and by up to 1.3 in ZnO, though changes over 0.2 eV within a host all had the right sign. Ten widths in GaN were within 11% on average, but their order was unreliable.", "cross_sections": "Missed badly. 30 of 44 got a value. The 16 that release under three times their relaxation energy were off by a median factor of 10, and by up to 10⁵. The other 14 were off by a median factor of about 6,000, and by up to 10¹⁰ or more, nearly all too low, as were all 7 at attractive centres.", "barriers": "Missed. The cross-sections' own had a value for only 11, which missed by 0.02 eV on average, or as much as their size. Of the 16 classical barriers on the curves, 8 were under 0.1 eV, and the rest were 0.12 to 2.3 eV. So a high barrier or a small cross-section here doesn't show that the real capture is slow."}, "known_error": "A random sample, of 69 levels of 25 defects, was repeated in HSE06 in a cell about twice as large, at one k-point. In gaps over 2 eV the levels moved by 0.3% of the gap on average, the relaxation energies by 1.5% of their mean and the barriers by 5% of theirs. In narrower gaps those were 1.3%, 7% and 27%, the last mostly in a few cases. Cross-sections typically moved under twofold, but at worst by over 10⁵ (in Ge). By the later, fuller set of those repeats, about one in nine distances between the minima, and one in seven Huang–Rhys factors, moved by 10% or more. Searching 26 crossings in all coordinates changed their barriers by about 20% of their mean, and lowered 5 by over 0.1 eV. In a small cell, VASP's HSE06 repeated 172 sums of the two relaxation energies to 0.3% of their mean in the wider gaps, and to 0.5% in the narrower. In one more it ended in another electronic state, and was 55% higher. A barrier that rests on an extended curve is rough. Searching 47 defects again, with three times the random moves, found a state that was over 0.1 eV lower at 5 of their 154 stable charges (3%), all in oxides.", "definitions": "Q is the mass-weighted distance along the straight line from the higher charge's minimum (x = 0) to the lower's (x = 1). A charge's relaxation energy is its energy at the other's structure above its own minimum. Its phonon energy is from the cell's curvature along Q about that minimum, and its Huang–Rhys factor counts the phonons in its relaxation. A barrier on the curves is the least classical energy at which the two states meet, with the carrier at its band's edge. Tunnelling or a crossing off the line can make a real activation energy far lower, and a repulsive centre's field adds to it. Marcus's is (released − λ)²/4λ, for the mean relaxation energy λ, where the two are within twofold. A capture is inverted if it releases more than the final charge's relaxation energy. Light's energies are vertical ones, between the level and that band's edge. They're given where they lie in the gap and both charges keep the carrier on the defect, and don't show that it glows. A width is at half height, for a Gaussian. It takes one vibration along the line for all those in the cell, and so is narrower than they would give wherever soft and stiff ones both take part. A cross-section is for direct capture by many phonons alone, into one final structure, and is the coefficient over √(3kT/m), with the density-of-states mass. It leaves out capture through excited or hydrogen-like states, other vibrations, Auger capture and light, so a real one can be far larger. The carrier is taken to be in its band, though many oxides trap holes by themselves. A host's atom between the sites, with an empty site beside it, has sometimes just swung aside by about 1 Å, with its bonds whole. A small v is a vacancy.", "notes_with_values_in_HSE06_unless_they_name_another_method": ["In this host HSE06 traps a hole with no defect, about 0.11 eV from its band's edge. So a defect binds one only by as much as its level is deeper than that."], "band_gap_eV": {"HSE06": 5.72, "DD-r²SCAN": 6.58, "HISS": 6.58, "r²SCAN": 4.59}, "level_above_valence_band_eV": {"HSE06": 3.94, "DD-r²SCAN": 4.53, "HISS": 4.7, "r²SCAN": 3.13}, "distance_between_the_minima_u½Å": {"HSE06": 2.95, "DD-r²SCAN": 3.23, "HISS": 3.14, "r²SCAN": 3.01}, "longest_move_of_an_atom_Å": {"HSE06": 0.15, "DD-r²SCAN": 0.16, "HISS": 0.16, "r²SCAN": 0.14}, "part_of_each_relaxation_energy_from_ions_beyond_the_cell_eV": 0.28, "states": [{"charge": 3, "net_spin_μB": 1, "structure_in_HSE06": "One Hf lies between the sites, with 7 O at 2.02 to 2.39 Å and 1 Hf at 2.57 Å.", "relaxation_energy_eV": {"HSE06": 0.84, "DD-r²SCAN": 0.92, "HISS": 0.93, "r²SCAN": 0.79}, "phonon_energy_meV": {"HSE06": 24, "DD-r²SCAN": 24, "HISS": 25, "r²SCAN": 23}, "Huang_Rhys_factor": {"HSE06": 26.0, "DD-r²SCAN": 30.0, "HISS": 29.0, "r²SCAN": 26.0}}, {"charge": 2, "net_spin_μB": 0, "structure_in_HSE06": "One Hf lies between the sites, with 7 O at 2.11 to 2.46 Å and 2 Hf at 2.55 to 2.78 Å.", "relaxation_energy_eV": {"HSE06": 0.75, "DD-r²SCAN": 0.78, "HISS": 0.8, "r²SCAN": 0.7}, "phonon_energy_meV": {"HSE06": 23, "DD-r²SCAN": 22, "HISS": 23, "r²SCAN": 21}, "Huang_Rhys_factor": {"HSE06": 24.0, "DD-r²SCAN": 26.0, "HISS": 26.0, "r²SCAN": 23.0}}], "electron_capture": {"reaction": "Hf_i(+3) + e⁻ → Hf_i(+2)", "centre": "attractive", "energy_released_eV": {"HSE06": 1.77, "DD-r²SCAN": 2.05, "HISS": 1.88, "r²SCAN": 1.46}, "Marcus's_barrier_eV": {"HSE06": 0.3, "DD-r²SCAN": 0.43, "HISS": 0.3, "r²SCAN": 0.17}, "emitted_light_eV": {"HSE06": 1.02, "DD-r²SCAN": 1.27, "HISS": 1.07, "r²SCAN": 0.76}, "its_width_at_0_K_eV": {"HSE06": 0.42, "DD-r²SCAN": 0.41, "HISS": 0.42, "r²SCAN": 0.4}, "absorbed_light_that_frees_the_carrier_eV": {"HSE06": 2.61, "DD-r²SCAN": 2.96, "HISS": 2.81, "r²SCAN": 2.25}, "doubts_on_the_cross_section": "An attractive centre often captures much faster through its hydrogen-like states.", "direct_multiphonon_cross_section_at_300_K_cm²": {"HSE06": 9.7e-17, "DD-r²SCAN": 1.5e-18, "HISS": 5.1e-17, "r²SCAN": 3.5e-15}, "its_range_among_the_hybrids_in_decades": 1.8, "in_HSE06": {"coupling_eV_per_u½Å": 0.034, "coupling_taken_at": "Hf_i(+2)", "Sommerfeld_factor_at_300_K": 31.0, "coefficient_at_300_K_cm³_per_s": 9.1e-10, "cross_section_cm²": {"150 K": 6.8e-17, "450 K": 2.1e-16}, "its_activation_energy_near_300_K_eV": 0.04}}, "hole_capture": {"reaction": "Hf_i(+2) + h⁺ → Hf_i(+3)", "centre": "repulsive", "energy_released_eV": {"HSE06": 3.94, "DD-r²SCAN": 4.53, "HISS": 4.7, "r²SCAN": 3.13}, "barrier_on_the_curves_eV": {"HSE06": "over 2.5", "DD-r²SCAN": "over 2.5", "HISS": "over 2.5"}, "Marcus's_barrier_eV": {"HSE06": "over 2.5", "DD-r²SCAN": "over 2.5", "HISS": "over 2.5", "r²SCAN": 1.9}, "emitted_light_eV": {"HSE06": 3.11, "DD-r²SCAN": 3.62, "HISS": 3.77, "r²SCAN": 2.33}, "its_width_at_0_K_eV": {"HSE06": 0.45, "DD-r²SCAN": 0.45, "HISS": 0.46, "r²SCAN": 0.44}, "absorbed_light_that_frees_the_carrier_eV": {"HSE06": 4.7, "DD-r²SCAN": 5.31, "HISS": 5.5, "r²SCAN": 3.82}, "doubts_on_the_cross_section": "In HSE06 the capture releases over three times its relaxation energy, where one vibration gives far too little, and other routes usually take over. A point charge overstates the repulsion of so heavy or weakly screened a carrier.", "direct_multiphonon_cross_section_at_300_K_cm²": {"HSE06": "under 1e-24", "DD-r²SCAN": "under 1e-24", "HISS": "under 1e-24", "r²SCAN": "under 1e-24"}, "in_HSE06": {"coupling_eV_per_u½Å": 0.0049, "coupling_taken_at": "Hf_i(+3)", "Sommerfeld_factor_at_300_K": 6.9e-06}}, "agreement_between_methods": {"the_level_lies": {"in the gap's upper half": "HSE06, DD-r²SCAN, HISS and r²SCAN"}, "the_lower_barrier_on_the_curves_is": {"the electron's": "HSE06, DD-r²SCAN, HISS and r²SCAN"}, "the_electron's_capture_is": {"inverted": "HSE06, DD-r²SCAN, HISS and r²SCAN"}, "the_hole's_capture_is": {"inverted": "HSE06, DD-r²SCAN, HISS and r²SCAN"}, "range_of_λ_among_the_hybrids_as_percent_of_its_mean": 8}, "atoms_in_HSE06": {"orbital_that_takes_the_carrier": "By Löwdin's projections at x = 0.5 and one k-point, which can make like atoms differ, it has 36% on Hf1 (mostly d), 23% on Hf2 (mostly d), 7% on Hf4 (mostly d) and 6% on Hf3 (mostly d), and 2% on the half of the atoms that is furthest from the defect.", "bonds_and_near_distances_that_change_most_Å_from_+3_to_+2": ["Hf4–Hf1 2.947 → 2.779", "O1–Hf1 2.023 → 2.112", "O3–Hf1 2.074 → 2.161", "Hf5–O1 2.232 → 2.151", "O2–Hf1 2.038 → 2.117", "Hf3–O2 2.185 → 2.107"], "columns": "atom | place at x = 0, in Å from the defect's middle | move to x = 1, in Å | moments at x = 0 and 1, in μB | Bader charges likewise", "nearest_atoms": ["Hf1 | 0.00 0.00 0.00 | -0.11 0.04 -0.01 | 0.37 0.00 | 2.30 2.00", "O1 | -1.21 -1.53 0.53 | -0.04 -0.11 0.02 | 0.02 0.00 | -1.37 -1.38", "O2 | -0.73 1.15 1.52 | -0.02 0.12 0.07 | 0.03 0.00 | -1.37 -1.39", "O3 | 1.62 -1.17 -0.55 | -0.02 0.00 0.03 | 0.02 0.00 | -1.40 -1.41", "O4 | -0.21 1.82 -1.05 | 0.01 0.03 -0.04 | 0.02 0.00 | -1.37 -1.37", "O5 | -0.68 -0.63 -1.96 | -0.02 0.01 -0.01 | 0.01 0.00 | -1.39 -1.39", "O6 | 1.03 -0.96 1.88 | -0.04 0.03 0.01 | 0.00 0.00 | -1.42 -1.42", "O7 | 1.99 1.31 -0.19 | -0.01 0.01 0.00 | 0.01 0.00 | -1.41 -1.41", "Hf2 | 1.24 0.42 -2.21 | -0.01 -0.01 0.06 | 0.31 0.00 | 2.47 2.45", "Hf3 | 0.60 2.74 0.83 | -0.01 -0.03 0.00 | 0.04 0.00 | 2.74 2.69", "Hf4 | -2.60 -0.03 1.38 | 0.10 0.00 0.02 | 0.01 0.00 | 2.72 2.60", "Hf5 | 0.61 -2.80 0.80 | -0.03 0.04 -0.03 | 0.01 0.00 | 2.72 2.71"]}, "curves_in_HSE06": {"columns": "x | Q in u½Å | the cell's energy in eV above its own minimum, of Hf_i(+3) | of Hf_i(+2). Brackets mark a point that the curve leaves out, as one charge's electrons are changing their state there or before it, and a dash one that wasn't obtained.", "points": ["-1.89 | -5.58 | 2.606 | (4.009)", "-1.41 | -4.17 | 1.410 | 2.678", "-0.95 | -2.81 | 0.616 | 1.700", "-0.49 | -1.44 | 0.155 | 0.989", "0.00 | 0.00 | 0.000 | 0.466", "0.25 | 0.74 | 0.037 | 0.272", "0.50 | 1.47 | 0.144 | 0.126", "0.75 | 2.21 | 0.317 | 0.033", "1.00 | 2.95 | 0.554 | 0.000", "1.52 | 4.49 | 1.268 | 0.158", "2.01 | 5.92 | 2.221 | 0.616", "2.50 | 7.36 | 3.473 | 1.410", "3.00 | 8.85 | 5.088 | 2.605"]}, "host_crystal": {"primitive_cell_Å": ["5.1136 0.0000 -0.0068", "0.0000 5.1816 0.0000", "-0.8647 0.0000 5.2237"], "supercell_matrix": [[-1, 2, -1], [1, 2, 1], [2, -1, -1]], "nearest_image_Å": 12.4, "means_over_directions_in_r²SCAN": {"optical_permittivity": 4.55, "static_permittivity": 17.6, "mean_longitudinal_optical_phonon_meV": 83}, "masses_of_one_band_and_valley_in_HSE06": {"electron": {"density_of_states": 1.6, "harmonic_mean": 1.3}, "hole": {"density_of_states": 3.1, "harmonic_mean": 2.7}}}, "run_times": ["HSE06 relaxation and search for lower electronic states in our DFT code, 3 runs (145 atoms): 29 to 56 s each on one H200.", "HSE06 in our DFT code: both charges' relaxations, the points of both curves, and the searches for lower electronic states (145 atoms): 256 s on one H200.", "HSE06 relaxation of the perfect supercell, and band edges in the primitive cell, in our DFT code (144 atoms): 19 s on one H200.", "HSE06 electron–phonon couplings with the band edges in our DFT code (145 atoms): 160 s on one H200.", "DD-r²SCAN in our DFT code: both charges' relaxations, the points of both curves, and the searches for lower electronic states (145 atoms): 401 s on one H200.", "DD-r²SCAN relaxation of the perfect supercell, and band edges in the primitive cell, in our DFT code (144 atoms): 17 s on one H200.", "HISS in our DFT code: both charges' relaxations, the points of both curves, and the searches for lower electronic states (145 atoms): 378 s on one H200.", "HISS relaxation of the perfect supercell, and band edges in the primitive cell, in our DFT code (144 atoms): 49 s on one H200.", "r²SCAN in our DFT code: both charges' relaxations, the points of both curves, and the searches for lower electronic states (145 atoms): 1,554 s on 32 vCPUs (AMD EPYC).", "r²SCAN relaxation of the perfect supercell, and band edges in the primitive cell, in our DFT code (144 atoms): 20 s on 32 vCPUs (AMD EPYC)."]}